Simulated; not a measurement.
{"reaction": "HfCl3(NHtBu) → HfCl3 + NHtBu", "what": "Loss of NHtBu from (tert-butylamido)trichlorohafnium as a radical, in the gas", "ligands": {"NHtBu": "tert-butylamido"}, "about": "Each species is calculated as one uncharged molecule in vacuum, in its lowest form found, whatever its form in a real solid, liquid or vapour. Molecules are chosen to fill series, and some have never been made.", "series": ["Loss of NHtBu from MCl3(NHtBu) as a radical, in the gas", "Loss of X from HfCl3X as a radical, in the gas", "Loss of NHtBu from Hf(NHtBu)Z3 as a radical, in the gas"], "method": {"program": "The DFT code, in Gaussian basis sets, with all electrons and scalar relativity (X2C).", "structures": "Shapes, conformers and spins were searched with the learned potential OrbMol-v2. The lowest few of each spin were then relaxed in PBE0-D3(BJ), which also gave the harmonic vibrations. That used x2c-TZVPPall on C and H, and the energies' basis on other atoms.", "energies": "Single points on those structures, each with a search for lower electronic states, in x2c-TZVPPall (quadruple zeta from K on) with added diffuse functions, and with no counterpoise correction. Open shells are unrestricted, and so is a singlet where that lowers it. Each species has the spin that is lowest in ωB97M-V, which is the main method. ωB97M(2) is a double hybrid. Its second-order term can fail badly for a partly filled d shell, above all in the first row.", "CCSD(T)": "On restricted Hartree–Fock orbitals, in x2c-TZVPPall, plus MP2's change on going to x2c-QZVPPall with added diffuse functions. Hf to Hg instead have cc-pwCVTZ-PP and cc-pwCVQZ-PP, with core potentials. The valence is correlated, with any shells just under it, and the rest is frozen. It isn't extrapolated to a complete basis.", "thermal_terms": "An ideal gas at 1 bar, of rigid rotors with PBE0-D3(BJ)'s unscaled harmonic vibrations. The entropy of modes under about 100 cm⁻¹ is damped by Grimme's formula. Only one conformer counts, so entropies and free energies of floppy molecules are rough. All the methods share these terms, and the spin–orbit shift.", "charges_and_bond_orders": "Intrinsic charges and spin populations come from the DFT code's own form of intrinsic atomic orbitals, and bond orders are Wiberg–Mayer indices in similar orbitals.", "spin_orbit_coupling": "Its shift is that of self-consistent two-component PBE0, in a triple-zeta basis with spin–orbit core potentials on heavy atoms. A light degenerate radical has its first-order lowering instead, and a free F, Cl or Br atom has its hydride's shift plus that lowering (an atom's from the DFT code's built-in PBE atom)."}, "check_against_measurements": "This reaction counts as unchecked, as the check had too few cases like it. On 30 measured transition metals' bond enthalpies (nearly all to F, Cl or methyl, and none of them to Zr or Hf), ωB97M-V is off by a mean of 18 kJ/mol (4.8%), and passes the marks that were set beforehand.", "check_of_the_search": "Of 139 random reactions that were searched again, with 2.5 times the effort and other random starts, 0 of 263 species and 2 of 32 saddles came out over 4 kJ/mol lower. The largest fall in a barrier was 41 kJ/mol (13%). The reaction enthalpies moved by a mean of 0.1 kJ/mol (0.04%). That leaves out 1 whose repeat hadn't ended.", "products_less_reactants": {"enthalpy_at_298_K_kJ_per_mol": {"ωB97M-V": 432.4, "PBE0-D3(BJ)": 421.1, "r²SCAN-D4": 413.4, "ωB97M(2)": 440.2, "CCSD(T)": 438.8}, "agreement": "The 5 values agree on its sign. They span 27 kJ/mol, or 6% of ωB97M-V's.", "its_parts_kJ_per_mol": {"ωB97M-V electronic energy": 442.7, "spin–orbit shift": -0.5, "PBE0-D3(BJ) zero-point energy": -10.4, "heating to 298 K": 0.5}, "PBE0-D3(BJ)_entropy_at_298_K_J_per_mol_K": 186, "ωB97M-V_Gibbs_energy_at_1_bar_kJ_per_mol": {"298 K": 377, "500 K": 337, "700 K": 298}, "D3(BJ)_dispersion's_part_of_PBE0's_value_kJ_per_mol": 18.8}, "the_broken_bond_in_PBE0-D3(BJ)": {"ligand": "NHtBu", "distances_Å": {"Hf–N": 1.976}, "bond_order": 1.15, "relaxed_force_constant_N_per_m": 366, "ligand's_intrinsic_charge_e": -0.21, "ligand's_Bader_charge_e": -0.5, "electronic_energy_to_part_the_unrelaxed_fragments_kJ_per_mol": 457, "their_relaxation_afterwards_kJ_per_mol": {"the rest": -24, "the ligand": -3}}, "ceilings_on_the_rate": {"method": "A rough ceiling, as no path was searched: the equilibrium constant, times the rate at which the two products would rejoin if every collision of hard spheres 5 Å across did so, and at most kT/h. A barrier to rejoining, a change of spin or the need to line up makes the real rate lower, perhaps by powers of ten. It's the forward rate alone, in the high-pressure limit, so a small molecule at a reactor's pressure can be far slower, and a surface far faster. The rates aren't checked against measurements, and an error of 10 kJ/mol changes one 8-fold at 300 °C. The methods share their entropies, whose error can be tenfold too, and isn't in the spread.", "200 °C": {"log10_of_the_rate_per_s": {"ωB97M-V": -28.1, "PBE0-D3(BJ)": -26.8, "r²SCAN-D4": -26.0, "ωB97M(2)": -29.0, "CCSD(T)": -28.8}, "spread_across_methods_in_powers_of_ten": 3.0, "in_ωB97M-V": {"set_by": "the products' parting", "ΔH_kJ_per_mol": 431, "log10_of_the_prefactor_of_exp(−ΔH/RT)_per_s": 19.4}}, "300 °C": {"log10_of_the_rate_per_s": {"ωB97M-V": -19.7, "PBE0-D3(BJ)": -18.7, "r²SCAN-D4": -18.0, "ωB97M(2)": -20.5, "CCSD(T)": -20.3}, "spread_across_methods_in_powers_of_ten": 2.4, "in_ωB97M-V": {"set_by": "the products' parting", "ΔH_kJ_per_mol": 429, "log10_of_the_prefactor_of_exp(−ΔH/RT)_per_s": 19.4}}, "400 °C": {"log10_of_the_rate_per_s": {"ωB97M-V": -13.9, "PBE0-D3(BJ)": -13.0, "r²SCAN-D4": -12.4, "ωB97M(2)": -14.5, "CCSD(T)": -14.4}, "spread_across_methods_in_powers_of_ten": 2.1, "in_ωB97M-V": {"set_by": "the products' parting", "ΔH_kJ_per_mol": 428, "log10_of_the_prefactor_of_exp(−ΔH/RT)_per_s": 19.3}}}, "species": [{"species": "HfCl3(NHtBu)", "name": "(tert-butylamido)trichlorohafnium", "formula": "C4H10Cl3HfN", "spin": "singlet", "starts_relaxed": {"by the learned potential": 24, "by DFT, until clearly higher": 1}, "in_PBE0-D3(BJ)": {"bonds_to_the_centre": [{"ligand": "Cl", "count": 2, "distances_Å": {"Hf–Cl": 2.333}, "bond_order": 0.98, "relaxed_force_constant_N_per_m": 235, "ligand's_intrinsic_charge_e": -0.37}, {"ligand": "Cl", "count": 1, "distances_Å": {"Hf–Cl": 2.32}, "bond_order": 1.06, "relaxed_force_constant_N_per_m": 244, "ligand's_intrinsic_charge_e": -0.33}, {"ligand": "NHtBu", "count": 1, "distances_Å": {"Hf–N": 1.976}, "bond_order": 1.15, "relaxed_force_constant_N_per_m": 366, "ligand's_intrinsic_charge_e": -0.21}], "angles_degrees": {"Cl–Hf–Cl": [110, 112], "Cl–Hf–N": [105, 109, 110]}, "centre's_charge_e": {"intrinsic": 1.27, "Bader": 2.44}, "dipole_moment_D": 3.42, "highest_filled_level_eV": -7.6, "orbital_gap_eV": 6.1, "zero_point_energy_kJ_per_mol": 370.5, "entropy_at_298_K_J_per_mol_K": 492, "strongest_harmonic_infrared_bands_[cm⁻¹,km/mol]": [[371, 98], [384, 67], [555, 60], [1246, 142], [3135, 66]], "atoms_Å": "Hf 0.000 0.000 0.000; Cl -2.176 -0.841 0.029; Cl 1.527 -1.750 -0.221; Cl 0.442 1.282 1.882; C -1.095 2.011 -3.441; C 0.046 1.115 -2.969; C 1.351 1.518 -3.647; C -0.273 -0.340 -3.285; N 0.196 1.251 -1.517; H -1.229 1.931 -4.521; H -2.028 1.727 -2.953; H -0.888 3.057 -3.203; H 1.268 1.426 -4.732; H 1.602 2.557 -3.417; H 2.171 0.884 -3.306; H -1.204 -0.652 -2.804; H 0.535 -1.000 -2.960; H -0.400 -0.477 -4.360; H 0.440 2.207 -1.273"}}, {"species": "HfCl3", "name": "hafnium trichloride", "formula": "Cl3Hf", "spin": "doublet", "⟨S²⟩_in_ωB97M-V": 0.751, "starts_relaxed": {"by the learned potential": 16, "by DFT, until clearly higher": 5}, "in_PBE0-D3(BJ)": {"bonds_to_the_centre": [{"ligand": "Cl", "count": 3, "distances_Å": {"Hf–Cl": 2.307}, "bond_order": 1.06, "relaxed_force_constant_N_per_m": 251, "ligand's_intrinsic_charge_e": -0.33}], "angles_degrees": {"Cl–Hf–Cl": [120]}, "centre's_charge_e": {"intrinsic": 1.0, "Bader": 1.93}, "centre's_intrinsic_spin_population": 1.05, "dipole_moment_D": 0.0, "highest_filled_level_eV": -6.13, "orbital_gap_eV": 3.63, "zero_point_energy_kJ_per_mol": 8.3, "entropy_at_298_K_J_per_mol_K": 347, "strongest_harmonic_infrared_bands_[cm⁻¹,km/mol]": [[393, 173]], "atoms_Å": "Hf 0.000 0.000 0.000; Cl 0.525 -2.243 0.124; Cl -2.089 0.659 -0.722; Cl 1.567 1.585 0.594"}}, {"species": "NHtBu", "name": "tert-butylaminyl radical", "formula": "C4H10N", "smiles": "CC(C)(C)[NH]", "spin": "doublet", "⟨S²⟩_in_ωB97M-V": 0.754}], "run_times": ["search over shapes, conformers and spins, with the learned potential OrbMol-v2, 3 runs (4 to 19 atoms): 13 to 106 s each on 4 vCPUs (AMD EPYC).", "PBE0-D3(BJ) relaxations and vibrations, in the DFT code (19 atoms): 461 s on 8 vCPUs (AMD EPYC).", "single points in four functionals, with PBE0's charges and bond orders, in the DFT code (19 atoms): 250 s on 8 vCPUs (AMD EPYC).", "PBE0-D3(BJ) relaxations and vibrations, in the DFT code, 2 runs (4 to 15 atoms): 48 to 500 s each on 4 vCPUs (AMD EPYC).", "single points in four functionals, with PBE0's charges and bond orders, in the DFT code, 2 runs (4 to 15 atoms): 65 to 69 s each on 4 vCPUs (AMD EPYC).", "PBE0 single points without and with spin–orbit coupling, in the DFT code (19 atoms): 31 s on 8 vCPUs (AMD EPYC).", "CCSD(T) in a triple-zeta basis, and MP2 in a quadruple-zeta one, in the DFT code (19 atoms): 733 s on 32 vCPUs (AMD EPYC).", "PBE0 single points without and with spin–orbit coupling, in the DFT code, 2 runs (4 to 15 atoms): 28 to 109 s each on 4 vCPUs (AMD EPYC).", "CCSD(T) in a triple-zeta basis, and MP2 in a quadruple-zeta one, in the DFT code (4 atoms): 118 s on 8 vCPUs (AMD EPYC).", "CCSD(T) in a triple-zeta basis, and MP2 in a quadruple-zeta one, in the DFT code (15 atoms): 133 s on 16 vCPUs (AMD EPYC).", "PBE0-D3(BJ) single points of the two unrelaxed fragments, in the DFT code (4 atoms): 16 s on 8 vCPUs (AMD EPYC)."]}